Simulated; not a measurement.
{"series": "Ions by the loss of CO from M(CO), in the gas", "what_changes": "the central atom, M", "about": "These values are gathered from the members' own records, and the series may have further members that aren't given here. A pair of members is compared in the methods that have both. The methods disagree on it if two put it in opposite orders, each by more than any stated margin, and it's otherwise too close to tell if one is within that margin. Signs are counted likewise. A percentage is null where the mean size is within the margin. Agreement between methods doesn't show that they're right.", "quantities": [{"quantity": "the threshold at 0 K of dissociative ionisation, in eV", "methods_and_checks": ["A threshold is the least energy that an electron has to bring for the parts at rest, with no barrier or resonance calculated, and a negative one means that the step gives out energy. Single points in PySCF, in a triple-zeta basis with diffuse functions (quadruple zeta for CCSD(T)), on ωB97X-D3(BJ) structures, with a shared spin–orbit shift and, unless the value is vertical, zero-point energy. A member may never have been made. Each ion has the lowest form that any start reached. Other isomers weren't searched for, and may lie lower. The check that follows covers only the members that are marked as within it. On 16 measured thresholds of dissociative ionisation (of halomethanes, three hydrides and three carbonyls), ωB97M-V is off by a mean of 0.25 eV (2.1%), which passes the limit of 3% that was set beforehand, as do its trends."], "members": [{"member": "e⁻ + Mo(CO) → Mo⁺ + CO + 2 e⁻", "ωB97M-V": 7.19, "PBE0-D3(BJ)": 7.76, "r²SCAN-D4": 8.12, "B2GP-PLYP-D3(BJ)": 7.41, "CCSD(T)": 7.39}, {"member": "e⁻ + Mn(CO) → Mn⁺ + CO + 2 e⁻", "note": "Mn(CO) has its CO only loosely held, 4.1 Å from Mn at the nearest, with no true bond.", "ωB97M-V": 7.57, "PBE0-D3(BJ)": 7.14, "r²SCAN-D4": 6.96, "B2GP-PLYP-D3(BJ)": 7.37, "CCSD(T)": 7.41}, {"member": "e⁻ + Fe(CO) → Fe⁺ + CO + 2 e⁻", "note": "The methods disagree on the spin of Fe(CO): in CCSD(T) the triplet, at the anion's structure, is 0.06 eV below the relaxed quintet that is given, in electronic energy. The methods disagree on the spin of Fe(CO): the triplet is lower in ωB97M-V, by up to 0.18 eV. The relaxed Fe(CO) is taken as the quintet in every method. The methods disagree on the spin of Fe⁺: the quartet is lower in ωB97M-V, by up to 0.13 eV. The relaxed Fe⁺ is taken as the sextet in every method. Its own record has more doubts.", "ωB97M-V": 7.97, "PBE0-D3(BJ)": 8.22, "r²SCAN-D4": 8.9, "B2GP-PLYP-D3(BJ)": 8.11, "CCSD(T)": 7.96}, {"member": "e⁻ + Ru(CO) → Ru⁺ + CO + 2 e⁻", "note": "CCSD(T) is unsure, since its triples move it by 0.65 eV for this value. One determinant may give only part of the spin–orbit lowering of the free Ru⁺, so thresholds that produce it may be too high.", "ωB97M-V": 8.79, "PBE0-D3(BJ)": 9.43, "r²SCAN-D4": 9.93, "B2GP-PLYP-D3(BJ)": 9.32, "CCSD(T)": 9.14}, {"member": "e⁻ + Co(CO) → Co⁺ + CO + 2 e⁻", "note": "ωB97M-V is 0.47 eV from CCSD(T) for this value, so the main value is unsure. CCSD(T) is unsure, since its triples move it by 0.80 eV for this value. Its own record has more doubts.", "ωB97M-V": 8.25, "PBE0-D3(BJ)": 8.7, "r²SCAN-D4": 9.58, "B2GP-PLYP-D3(BJ)": 8.42, "CCSD(T)": 8.72}, {"member": "e⁻ + Rh(CO) → Rh⁺ + CO + 2 e⁻", "note": "CCSD(T) is unsure, since its triples move it by 0.65 eV for this value. One determinant may give only part of the spin–orbit lowering of the free Rh⁺, so thresholds that produce it may be too high.", "ωB97M-V": 9.26, "PBE0-D3(BJ)": 9.72, "r²SCAN-D4": 10.12, "B2GP-PLYP-D3(BJ)": 9.74, "CCSD(T)": 9.57}, {"member": "e⁻ + Ir(CO) → Ir⁺ + CO + 2 e⁻", "note": "The methods disagree on the spin of Ir⁺: the triplet is lower in ωB97M-V, by up to 0.13 eV. The relaxed Ir⁺ is taken as the quintet in every method. CCSD(T) is unsure, since its triples move it by 0.68 eV for this value.", "ωB97M-V": 11.35, "PBE0-D3(BJ)": 11.68, "r²SCAN-D4": 11.98, "B2GP-PLYP-D3(BJ)": 11.73, "CCSD(T)": 11.37}, {"member": "e⁻ + Ni(CO) → Ni⁺ + CO + 2 e⁻", "note": "ωB97M-V is 0.81 eV from CCSD(T) for this value, so the main value is unsure. CCSD(T) is unsure, since its triples move it by 1.34 eV for this value.", "ωB97M-V": 8.79, "PBE0-D3(BJ)": 9.22, "r²SCAN-D4": 10.31, "B2GP-PLYP-D3(BJ)": 10.46, "CCSD(T)": 9.6}, {"member": "e⁻ + Pd(CO) → Pd⁺ + CO + 2 e⁻", "note": "CCSD(T) is unsure, since its triples move it by 0.60 eV for this value.", "ωB97M-V": 9.8, "PBE0-D3(BJ)": 10.26, "r²SCAN-D4": 10.74, "B2GP-PLYP-D3(BJ)": 10.3, "CCSD(T)": 10.1}, {"member": "e⁻ + Pt(CO) → Pt⁺ + CO + 2 e⁻", "note": "ωB97M-V is 0.53 eV from CCSD(T) for this value, so the main value is unsure. CCSD(T) is unsure, since its triples move it by 0.60 eV for this value. Its own record has more doubts.", "ωB97M-V": 11.19, "PBE0-D3(BJ)": 11.95, "r²SCAN-D4": 12.52, "B2GP-PLYP-D3(BJ)": 11.97, "CCSD(T)": 11.73}, {"member": "e⁻ + Cu(CO) → Cu⁺ + CO + 2 e⁻", "ωB97M-V": 8.03, "PBE0-D3(BJ)": 8.53, "r²SCAN-D4": 9.22, "B2GP-PLYP-D3(BJ)": 8.28, "CCSD(T)": 8.17}, {"member": "e⁻ + Ag(CO) → Ag⁺ + CO + 2 e⁻", "ωB97M-V": 7.29, "PBE0-D3(BJ)": 7.74, "r²SCAN-D4": 7.98, "B2GP-PLYP-D3(BJ)": 7.62, "CCSD(T)": 7.57}, {"member": "e⁻ + Au(CO) → Au⁺ + CO + 2 e⁻", "note": "ωB97M-V is 0.36 eV from CCSD(T) for this value, so the main value is unsure.", "ωB97M-V": 9.35, "PBE0-D3(BJ)": 10.04, "r²SCAN-D4": 10.69, "B2GP-PLYP-D3(BJ)": 9.87, "CCSD(T)": 9.7}, {"member": "e⁻ + B(CO) → B⁺ + CO + 2 e⁻", "ωB97M-V": 9.19, "PBE0-D3(BJ)": 10.27, "r²SCAN-D4": 10.68, "B2GP-PLYP-D3(BJ)": 9.46, "CCSD(T)": 8.98}], "agreement": {"margin": 0.05, "all methods": {"on_each_member's_sign": {"agree": 14, "disagree": 0}, "on_each_pair's_order": {"agree": 77, "disagree": 12, "too_close_to_tell": 2}}, "PBE0-D3(BJ) against ωB97M-V": {"on_each_member's_sign": {"agree": 14, "disagree": 0}, "on_each_pair's_order": {"agree": 83, "disagree": 5, "too_close_to_tell": 3}, "mean_difference": 0.474, "mean_absolute_difference_as_percent_of_the_mean_size": 6.0, "mean_absolute_difference_in_changes_between_members_as_percent_of_their_mean_size": 22.6}, "r²SCAN-D4 against ωB97M-V": {"on_each_member's_sign": {"agree": 14, "disagree": 0}, "on_each_pair's_order": {"agree": 82, "disagree": 6, "too_close_to_tell": 3}, "mean_difference": 0.979, "mean_absolute_difference_as_percent_of_the_mean_size": 12.0, "mean_absolute_difference_in_changes_between_members_as_percent_of_their_mean_size": 36.3}, "B2GP-PLYP-D3(BJ) against ωB97M-V": {"on_each_member's_sign": {"agree": 14, "disagree": 0}, "on_each_pair's_order": {"agree": 83, "disagree": 6, "too_close_to_tell": 2}, "mean_difference": 0.431, "mean_absolute_difference_as_percent_of_the_mean_size": 5.2, "mean_absolute_difference_in_changes_between_members_as_percent_of_their_mean_size": 28.5}, "CCSD(T) against ωB97M-V": {"on_each_member's_sign": {"agree": 14, "disagree": 0}, "on_each_pair's_order": {"agree": 84, "disagree": 4, "too_close_to_tell": 3}, "mean_difference": 0.242, "mean_absolute_difference_as_percent_of_the_mean_size": 3.3, "mean_absolute_difference_in_changes_between_members_as_percent_of_their_mean_size": 21.4}}}, {"quantity": "the threshold at 0 K of dissociative attachment, with the electron on what remains, in eV", "methods_and_checks": ["A threshold is the least energy that an electron has to bring for the parts at rest, with no barrier or resonance calculated, and a negative one means that the step gives out energy. Single points in PySCF, in a triple-zeta basis with diffuse functions (quadruple zeta for CCSD(T)), on ωB97X-D3(BJ) structures, with a shared spin–orbit shift and, unless the value is vertical, zero-point energy. A member may never have been made. Each ion has the lowest form that any start reached. Other isomers weren't searched for, and may lie lower. Thresholds of attachment aren't checked against measurements."], "members": [{"member": "e⁻ + Mo(CO) → Mo⁻ + CO", "ωB97M-V": -0.34, "PBE0-D3(BJ)": 0.22, "r²SCAN-D4": 0.32, "B2GP-PLYP-D3(BJ)": -0.13, "CCSD(T)": -0.4}, {"member": "e⁻ + Fe(CO) → Fe⁻ + CO", "note": "The methods disagree on the spin of Fe(CO): in CCSD(T) the triplet, at the anion's structure, is 0.06 eV below the relaxed quintet that is given, in electronic energy. The methods disagree on the spin of Fe(CO): the triplet is lower in ωB97M-V, by up to 0.18 eV. The relaxed Fe(CO) is taken as the quintet in every method. ωB97M-V is 0.36 eV from CCSD(T) for this value, so the main value is unsure.", "ωB97M-V": -0.21, "PBE0-D3(BJ)": 0.32, "r²SCAN-D4": 0.7, "B2GP-PLYP-D3(BJ)": 0.25, "CCSD(T)": 0.15}, {"member": "e⁻ + Ru(CO) → Ru⁻ + CO", "note": "One determinant may give only part of the spin–orbit lowering of the free Ru⁻, so thresholds that produce it may be too high.", "ωB97M-V": 0.96, "PBE0-D3(BJ)": 1.34, "r²SCAN-D4": 1.58, "B2GP-PLYP-D3(BJ)": 1.31, "CCSD(T)": 0.89}, {"member": "e⁻ + Co(CO) → Co⁻ + CO", "note": "In ωB97M-V, Co(CO) is a mixture of spins (⟨S²⟩ is 0.99, against 0.75 for a pure doublet), and no energy is corrected for that.", "ωB97M-V": 0.0, "PBE0-D3(BJ)": 0.21, "r²SCAN-D4": 0.69, "B2GP-PLYP-D3(BJ)": 0.13, "CCSD(T)": 0.26}, {"member": "e⁻ + Rh(CO) → Rh⁻ + CO", "note": "One determinant may give only part of the spin–orbit lowering of the free Rh⁻, so thresholds that produce it may be too high.", "ωB97M-V": 1.15, "PBE0-D3(BJ)": 1.28, "r²SCAN-D4": 1.41, "B2GP-PLYP-D3(BJ)": 1.37, "CCSD(T)": 1.0}, {"member": "e⁻ + Ir(CO) → Ir⁻ + CO", "ωB97M-V": 1.09, "PBE0-D3(BJ)": 1.41, "r²SCAN-D4": 1.55, "B2GP-PLYP-D3(BJ)": 1.42, "CCSD(T)": 1.05}, {"member": "e⁻ + Ni(CO) → Ni⁻ + CO", "note": "ωB97M-V is 0.60 eV from CCSD(T) for this value, so the main value is unsure. CCSD(T) is unsure, since its triples move it by 0.89 eV for this value. Its own record has more doubts.", "ωB97M-V": 0.23, "PBE0-D3(BJ)": 0.39, "r²SCAN-D4": 1.05, "B2GP-PLYP-D3(BJ)": 1.81, "CCSD(T)": 0.83}, {"member": "e⁻ + Pd(CO) → Pd⁻ + CO", "ωB97M-V": 1.32, "PBE0-D3(BJ)": 1.4, "r²SCAN-D4": 1.64, "B2GP-PLYP-D3(BJ)": 1.53, "CCSD(T)": 1.33}, {"member": "e⁻ + Pt(CO) → Pt⁻ + CO", "note": "The spin–orbit shift, which is only rough for a transition metal's ions, is 0.35 eV for this value.", "ωB97M-V": 0.79, "PBE0-D3(BJ)": 1.06, "r²SCAN-D4": 1.25, "B2GP-PLYP-D3(BJ)": 1.07, "CCSD(T)": 0.74}, {"member": "e⁻ + Cu(CO) → Cu⁻ + CO", "ωB97M-V": -0.76, "PBE0-D3(BJ)": -0.55, "r²SCAN-D4": -0.3, "B2GP-PLYP-D3(BJ)": -0.61, "CCSD(T)": -0.81}, {"member": "e⁻ + Ag(CO) → Ag⁻ + CO", "ωB97M-V": -1.06, "PBE0-D3(BJ)": -1.01, "r²SCAN-D4": -1.03, "B2GP-PLYP-D3(BJ)": -1.09, "CCSD(T)": -1.26}, {"member": "e⁻ + Au(CO) → Au⁻ + CO", "ωB97M-V": -1.43, "PBE0-D3(BJ)": -1.3, "r²SCAN-D4": -1.17, "B2GP-PLYP-D3(BJ)": -1.51, "CCSD(T)": -1.74}, {"member": "e⁻ + B(CO) → B⁻ + CO", "ωB97M-V": 0.62, "PBE0-D3(BJ)": 1.16, "r²SCAN-D4": 1.34, "B2GP-PLYP-D3(BJ)": 0.78, "CCSD(T)": 0.49}], "agreement": {"margin": 0.05, "all methods": {"on_each_member's_sign": {"agree": 10, "disagree": 2, "too_close_to_tell": 1}, "on_each_pair's_order": {"agree": 65, "disagree": 10, "too_close_to_tell": 3}}, "PBE0-D3(BJ) against ωB97M-V": {"on_each_member's_sign": {"agree": 10, "disagree": 2, "too_close_to_tell": 1}, "on_each_pair's_order": {"agree": 72, "disagree": 4, "too_close_to_tell": 2}, "mean_difference": 0.275, "mean_absolute_difference_as_percent_of_the_mean_size": 35.8, "mean_absolute_difference_in_changes_between_members_as_percent_of_their_mean_size": 19.5}, "r²SCAN-D4 against ωB97M-V": {"on_each_member's_sign": {"agree": 10, "disagree": 2, "too_close_to_tell": 1}, "on_each_pair's_order": {"agree": 73, "disagree": 3, "too_close_to_tell": 2}, "mean_difference": 0.513, "mean_absolute_difference_as_percent_of_the_mean_size": 67.0, "mean_absolute_difference_in_changes_between_members_as_percent_of_their_mean_size": 27.9}, "B2GP-PLYP-D3(BJ) against ωB97M-V": {"on_each_member's_sign": {"agree": 11, "disagree": 1, "too_close_to_tell": 1}, "on_each_pair's_order": {"agree": 70, "disagree": 7, "too_close_to_tell": 1}, "mean_difference": 0.305, "mean_absolute_difference_as_percent_of_the_mean_size": 42.1, "mean_absolute_difference_in_changes_between_members_as_percent_of_their_mean_size": 34.0}, "CCSD(T) against ωB97M-V": {"on_each_member's_sign": {"agree": 11, "disagree": 1, "too_close_to_tell": 1}, "on_each_pair's_order": {"agree": 75, "disagree": 2, "too_close_to_tell": 1}, "mean_difference": 0.0131, "mean_absolute_difference_as_percent_of_the_mean_size": 23.0, "mean_absolute_difference_in_changes_between_members_as_percent_of_their_mean_size": 25.1}}}]}